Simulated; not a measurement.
{"formula": "V5O9", "space_group": "P-1", "property": "surface energy and work function", "of": {"face": "(1 0 -2)", "termination": "half a plane of O, with 2 O at 0.30 Å and O at 0.56 Å beneath it as cut"}, "method": {"name": "r²SCAN on a slab", "program": "dft", "known_error": "In our r²SCAN tests on four faces of Fe and Ni, work functions were 0.25 to 1.0 eV too low, and Fe's mean surface energy matched measurement; other magnets' are untested."}, "notes": ["The slab was started in the crystal's magnetic order, and no other was tried at the face.", "The surface stress is rough: in our test on one face of a metal, it went from 0.8 to 1.9 N/m with the mesh and the thickness.", "The moments are sizes, for each element's outermost atoms, however deep those lie. Each is within a sphere whose radius is about 0.4 of its atom's shortest bond, so a change in that bond at the face changes the value by that alone.", "The cut leaves half of one plane on each side, and a face that ends in a whole plane can have very different values.", "The cut breaks 16.4 V–O (1.77 to 2.14 Å) bonds per nm², for the two new faces together.", "The slab's atoms weren't shaken in DFT, so any distortion that orders the orbitals at the face may have been missed. In our tests with a U on six faces whose ions have a choice of orbitals, shaking lowered two surface energies, by 12 and 23%.", "The slab is bare and stoichiometric. A learned potential (PET-OMat) chose its cut and starting positions, from which r²SCAN relaxed it. A reconstruction may have been missed, and no other thickness was tried.", "The remaining notes are on the crystal's structure and ground state.", "Without a U, r²SCAN can turn an insulating oxide or halide with moments into a metal.", "r²SCAN can give a metal moments that are too large, or that the real one lacks, and can choose the wrong order."], "caution": "Some of these results are doubtful; see the notes after them.", "values": {"surface_energy_J_per_m2": 0.93, "work_function_eV": 4.97, "tensile_surface_stress_averaged_over_directions_N_per_m": 1.2, "outer_atoms_move_out_from_slab_middle_A": {"O": -0.01}, "moment_within_spheres_of_topmost_atoms_μB": {"V": {"least": 0.81, "greatest": 1.19}}, "their_moment_within_spheres_in_the_crystal_μB": {"V": 0.99}}, "structure": {"cell": {"a": 5.484, "b": 6.984, "c": 8.364, "alpha": 69.44, "beta": 74.99, "gamma": 70.58}, "sites": [["V", "1a", 0, 0, 0], ["V", "1c", 0, 0.5, 0], ["V", "2i", 0.2769, 0.1786, 0.5766], ["V", "2i", 0.28, 0.677, 0.5785], ["V", "2i", 0.3424, 0.666, 0.2016], ["V", "2i", 0.3502, 0.1569, 0.205], ["O", "2i", 0.0274, 0.6863, 0.7593], ["O", "2i", 0.059, 0.705, 0.419], ["O", "2i", 0.0894, 0.6921, 0.0788], ["O", "2i", 0.2581, 0.9654, 0.1392], ["O", "2i", 0.2853, 0.9918, 0.7999], ["O", "2i", 0.312, 0.9694, 0.46], ["O", "2i", 0.375, 0.3478, 0.9779], ["O", "2i", 0.4068, 0.3507, 0.3234], ["O", "2i", 0.4197, 0.3656, 0.6337]], "relaxed_in": "r²SCAN", "starting_structure": "a measured one from the Crystallography Open Database", "slab": {"atoms": 112, "thickness_A": 11.5, "surface_cell": {"a": 6.98, "b": 13.95, "gamma": 91.6}}}, "ground_state": {"method": "r²SCAN", "program": "dft", "energy_above_hull_meV_per_atom": 0, "magnetic_order": "ferromagnetic"}, "notes_on_the_results": {"notes": ["In r²SCAN+U (U = 1 eV on V) the crystal is a metal. Here it's relaxed and cut without the U, which our slabs keep only for closed shells, or for magnets with a clear gap. The slab's d or f electrons may still have settled in other orbitals than the crystal's, which isn't checked directly.", "Another cut of this face gives 1.02 J/m², as the mean of its two sides."]}, "run_times": {"this_property": ["The learned potential PET-OMat, first guess at the structure, which DFT may not use (28 atoms): 17 s on 4 vCPUs (AMD EPYC).", "The learned potential PET-OMat, screening and relaxations of candidate slabs, 4 runs: from 73 s (at most 96 atoms, 1 face) to 7.6 min (at most 96 atoms, 12 faces) on 16 vCPUs, summing to 18 min.", "r²SCAN relaxation in a fixed cell, 5 runs (spin-polarised, cell with vacuum): from 37 min (56 atoms, 42 k-points, 13 steps) to 4.5 h (112 atoms, 18 k-points, 9 steps) on 16 vCPUs, summing to 12 h.", "r²SCAN single point, 4 runs (spin-polarised, cell with vacuum): from 10 min (84 atoms, 48 k-points) to 28 min (112 atoms, 32 k-points) on 32 vCPUs (AMD EPYC), summing to 63 min.", "r²SCAN single point, 4 runs (spin-polarised): from 5.1 min (28 atoms, 816 k-points) to 15 min (28 atoms, 736 k-points) on 16 vCPUs, summing to 34 min.", "Together these used 236 vCPU-hours.", "These runs were for 5 cuts of its faces together."]}}